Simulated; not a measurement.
{"formula": "Cs(C4H8O)(C8O2N2Cl2)·H2O", "space_group": "P-1", "property": "a calculation that gave no result", "of": {"calculation": "the study of doping limits"}, "method": {"name": "the study of doping limits, for the crystal as relaxed in r²SCAN+rVV10", "program": "VASP 6.6.1"}, "caution": "The crystal's structure or ground state is in some doubt; see the notes after the results.", "structure": {"cell": {"a": 5.947, "b": 10.595, "c": 12.365, "alpha": 108.86, "beta": 92.58, "gamma": 90.78}, "sites": [["Cs", "2i", 0.252, 0.4687, 0.1254], ["C", "2i", 0.2289, 0.0425, 0.9828], ["C", "2i", 0.21, 0.6124, 0.4448], ["C", "2i", 0.2315, 0.9269, 0.879], ["C", "2i", 0.2453, 0.014, 0.0899], ["C", "2i", 0.2417, 0.7995, 0.8825], ["C", "2i", 0.2551, 0.1266, 0.1902], ["C", "2i", 0.2566, 0.8848, 0.0939], ["C", "2i", 0.2579, 0.1625, 0.5456], ["C", "2i", 0.2572, 0.7701, 0.9903], ["C", "2i", 0.2702, 0.8605, 0.1998], ["C", "2i", 0.3885, 0.7226, 0.4922], ["C", "2i", 0.4221, 0.2792, 0.5841], ["O", "2i", 0.1841, 0.3475, 0.8607], ["O", "2i", 0.2158, 0.159, 0.9807], ["O", "2i", 0.275, 0.6546, -0.0076], ["O", "2i", 0.4001, 0.3721, 0.6725], ["N", "2i", 0.2614, 0.2211, 0.2703], ["N", "2i", 0.2791, 0.8421, 0.2872], ["H", "2i", 0.088, 0.6164, 0.5091], ["H", "2i", 0.1178, 0.624, 0.3703], ["H", "2i", 0.1207, 0.1752, 0.6034], ["H", "2i", 0.1917, 0.1493, 0.4585], ["H", "2i", 0.2015, 0.2588, 0.8657], ["H", "2i", 0.2504, 0.3475, 0.7899], ["H", "2i", 0.2836, 0.5138, 0.4195], ["H", "2i", 0.3147, 0.8211, 0.5125], ["H", "2i", 0.3474, 0.0718, 0.5418], ["H", "2i", 0.4664, 0.7203, 0.5736], ["Cl", "2i", 0.2265, 0.9627, 0.7536], ["Cl", "2i", 0.2422, 0.6634, 0.7618]], "relaxed_in": "r²SCAN+rVV10", "starting_structure": "a measured one from the Crystallography Open Database"}, "ground_state": {"method": "r²SCAN+rVV10", "program": "our DFT code", "energy_above_hull_meV_per_atom": 339, "magnetic_order": "none"}, "notes_on_the_results": {"notes": ["It was stopped before it finished.", "The remaining notes are on the crystal's structure and ground state.", "At its size, the gap in r²SCAN+rVV10 is typically 20 to 40% too narrow, by our tests, and can be under half the real one."]}, "run_times": {"this_calculation": ["Our DFT code, r²SCAN single point, 2 runs (62 atoms): 10 s (16 k-points) and 26 s (60 k-points) on 16 vCPUs (AMD EPYC).", "Our DFT code, r²SCAN single point with band energies, 2 runs (62 atoms, 36 k-points): 38 s (bands at 58 k-points) and 1.7 min (bands at 112 k-points) on 16 vCPUs.", "Our DFT code, r²SCAN DFPT permittivity and Born charges with their ground state (62 atoms, 12 k-points): 6.7 min on 16 vCPUs (AMD EPYC).", "Our DFT code, HSE06 single point with band energies (62 atoms, 12 k-points, bands at 3 k-points): 3.9 min on 32 vCPUs (Intel Xeon).", "Our DFT code, r²SCAN DFPT Γ-point phonons with their ground state (62 atoms, 12 k-points): 5.0 min on 16 vCPUs (Intel Xeon).", "Our DFT code, r²SCAN single point with band energies (62 atoms, 30 k-points, bands at 4 k-points): 26 s on 16 vCPUs (Intel Xeon).", "pydefect, finite-size charge corrections, 518 runs: 2 to 4 s each on 4 vCPUs, summing to 23 min."]}}